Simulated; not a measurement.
{"formula": "BaPdO2", "space_group": "Cmcm", "property": "refractive index and optical absorption", "method": {"name": "r²SCAN by independent particles, moved to HSE06's gap, without excitons, local fields, phonons or spin–orbit coupling", "program": "dft", "known_error": "In our tests on 54 crystals with direct gaps over 1.2 eV, it missed the refractive index measured below the gap by 3% on average, while Abbe numbers were about a quarter too high, and absorption near the edge was often only half the measured."}, "notes": ["If this gap lies between the filled and the empty d levels of Pd, excitations within that shell can absorb light far below it.", "The onsets share the error of HSE06's gap. We have no test on such crystals, and in our tests on nine compounds of Pd, Pt or Ir without moments, none an oxide, fluoride or chloride, HSE06 missed the measured gap by 0.3 eV on average, either way.", "Coordinates of k are in the reciprocal axes of the conventional cell.", "The remaining notes are on the crystal's structure and ground state.", "In our tests on compounds of Rh, Ir, Pd, Pt or Au with oxygen or a halogen, the gap in r²SCAN was typically 30 to 50% narrower than HSE06's, which may itself be too wide."], "caution": "The crystal's structure or ground state is in some doubt; see the notes after the results.", "values": {"refractive_index_at_long_wavelengths": 2.06, "electronic_permittivity": 4.24, "refractive_index_at_589_nm": 2.13, "refractive_index_at_589_nm_by_polarisation": {"along a": 1.97, "along b": 2.2, "along c": 2.2}, "birefringence_at_long_wavelengths": 0.208, "birefringence_at_589_nm": 0.237, "abbe_number": 22, "onset_of_direct_absorption_at_1_per_μm_eV": 3.9, "onset_above_band_gap_eV": 0.49, "onset_of_direct_absorption_at_10_per_μm_eV": 4.09, "direct_absorption_at_589_nm_per_μm": 0, "efficiency_of_an_ideal_solar_cell_0.5_μm_thick_by_direct_absorption_percent": 0.1}, "structure": {"cell": {"a": 4.553, "b": 11.133, "c": 5.998}, "sites": [["Ba", "4c", 0, 0.1889, 0.25], ["Pd", "4c", 0, 0.4938, 0.25], ["O", "8f", 0, 0.376, 0.5103]], "relaxed_in": "r²SCAN", "starting_structure": "a calculated one, made by putting other elements into a structure from the Materials Project or the Crystallography Open Database and relaxing it with the learned potential PET-OMat"}, "ground_state": {"method": "r²SCAN", "program": "dft", "energy_above_hull_meV_per_atom": 21, "magnetic_order": "none"}, "notes_on_the_results": {"notes": ["Every transition is moved up by 1.50 eV, which makes the least direct gap 3.75 eV, as in HSE06. The band gap in HSE06 is 3.40 eV, and without phonons nothing is absorbed between the two.", "The transition across r²SCAN's least direct gap, at a point near k = (0, 0.22, 0.33), is forbidden or nearly so: its Kane energy 2|p|²/m is under 0.01 eV. The first transition at that point whose mean Kane energy is 1 eV or more lies 2.20 eV higher.", "Some polarisation reaches 1 per μm at 3.82 eV, and at 3.94 eV all of them do, a spread of 0.12 eV. By axis, it is first reached at 3.82 eV along a, 3.90 eV along b and 3.94 eV along c. In between, the strongest absorption falls back to 1.4 per μm, at 3.93 eV.", "Up to 11 eV, the mean ε₂, smoothed, has peaks of 2.5 at 4.2 eV, 9.2 at 6.4 eV and 6.4 at 7.2 eV.", "The remaining notes are on the crystal's structure and ground state.", "The crystal lies 21 meV per atom above another structure of this formula, one from our own calculations in space group Pnma."]}, "run_times": {"this_property": ["HSE06 single point with band energies (8 atoms, 72 k-points, bands at 6 k-points): 22 s on 16 vCPUs (AMD EPYC).", "r²SCAN single point with independent-particle optics, 2 runs (8 atoms, 120 k-points): 11 s (1 k-point for the optics, 34 empty bands) and 3.0 min (51 empty bands) on 4 vCPUs (AMD EPYC).", "Together these used 19 vCPU-minutes."]}}